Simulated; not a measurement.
{"formula": "V(SO4)F3", "space_group": "Pbcn", "property": "band gap", "method": {"name": "HSE06, without phonons or spin–orbit coupling, but for the values that name the coupling", "program": "dft", "known_error": "We have no test on such crystals, and in our tests on other compounds of early transition metals HSE06 was usually wider than the measured gap, mostly an edge of absorption, by 0.4 to 1.0 eV."}, "notes": ["Coordinates of k are in the reciprocal axes of the conventional cell."], "structure": {"cell": {"a": 10.364, "b": 7.034, "c": 7.043}, "sites": [["V", "4a", 0, 0, 0], ["S", "4c", 0, 0.3672, 0.25], ["O", "8d", 0.059, 0.2211, 0.1049], ["O", "8d", 0.1037, 0.4661, 0.3372], ["F", "4c", 0, 0.8909, 0.25], ["F", "8d", 0.1572, 0.0737, 0.4654]], "relaxed_in": "r²SCAN+rVV10", "starting_structure": "a calculated one from the Alexandria database"}, "values": {"band_gap_eV": 1.97, "gap_type": "indirect", "valence_top_at": "Γ", "conduction_bottom_at": "zone-boundary point k = (0, 0.5, 0)", "least_direct_gap_eV": 2.02, "least_direct_gap_at": "Γ", "band_gap_with_spin_orbit_eV": 1.97}, "ground_state": {"method": "r²SCAN+rVV10", "program": "dft", "energy_above_hull_meV_per_atom": 106, "band_gap_eV": 1.05, "magnetic_order": "none"}, "notes_on_the_results": {"notes": ["Spin–orbit coupling doesn't change the gap in r²SCAN on this structure, and so is taken not to change HSE06's."]}, "run_times": {"this_property": ["HSE06 single point (36 atoms, 32 k-points): 30 s on 32 vCPUs (AMD EPYC).", "r²SCAN single point (36 atoms, 24 k-points): 20 s on 4 vCPUs (AMD EPYC).", "r²SCAN single point (36 atoms, 72 k-points): 18 s on 16 vCPUs (AMD EPYC).", "r²SCAN single point with band energies, 3 runs (36 atoms, 24 k-points): from 11 s (bands at 33 k-points) to 17 s (bands at 55 k-points) on 16 vCPUs (AMD EPYC), summing to 39 s.", "r²SCAN+SOC single point with band energies (36 atoms, 24 k-points, with a search for the band edges over many further k-points): 35 s on 16 vCPUs (AMD EPYC).", "Together these used 42 vCPU-minutes.", "Of these, the runs added for a study of the band edges with spin–orbit coupling (methods run: r²SCAN, r²SCAN+SOC) used 26 vCPU-minutes.", "A calculation may also rest on runs that weren't added for it."]}}